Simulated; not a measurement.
{"formula": "Sr2PtN2", "space_group": "I4/mmm", "property": "refractive index and optical absorption", "method": {"name": "r²SCAN by independent particles, moved to HSE06's gap, without excitons, local fields, phonons or spin–orbit coupling", "program": "dft", "known_error": "We have no test on magnets, and in our tests on 54 other crystals with direct gaps over 1.2 eV, it missed the refractive index measured below the gap by 3% on average."}, "notes": ["Spin–orbit coupling, which is left out, may change the gap and this spectrum.", "The onsets share the error of HSE06's gap. In our one test on a magnet of a 4d or 5d metal HSE06's gap was about 2 eV wider than the measured one, and in 44 magnetic insulators of 3d metals it missed by 0.7 eV on average.", "The remaining notes are on the crystal's structure and ground state.", "The ground state's two gaps alone don't show whether spin–orbit coupling has inverted the bands.", "The magnetic orders were compared without spin–orbit coupling, which is strong on Pt, and can change which is lowest.", "r²SCAN can choose the wrong magnetic order, or give one to a crystal that really has none."], "caution": "Some of these results are doubtful; see the notes after them.", "structure": {"cell": {"a": 3.858, "c": 12.815}, "sites": [["Sr", "4e", 0, 0, 0.3516], ["Pt", "2a", 0, 0, 0], ["N", "4e", 0, 0, 0.1493]], "relaxed_in": "r²SCAN", "starting_structure": "a calculated one from the Materials Project"}, "values": {"refractive_index_at_long_wavelengths": 2.8, "electronic_permittivity": 8.08, "refractive_index_at_589_nm": 4.1, "refractive_index_at_589_nm_by_polarisation": {"across c": 3.32, "along c": 5.69}, "birefringence_at_long_wavelengths": 0.992, "birefringence_at_589_nm": 2.749, "abbe_number": null, "onset_of_direct_absorption_at_1_per_μm_eV": 1.49, "onset_above_band_gap_eV": 0.24, "onset_of_direct_absorption_at_10_per_μm_eV": 1.95, "direct_absorption_at_589_nm_per_μm": 31, "efficiency_of_an_ideal_solar_cell_0.5_μm_thick_by_direct_absorption_percent": 24.1}, "ground_state": {"method": "r²SCAN", "program": "dft", "energy_above_hull_meV_per_atom": 5, "magnetic_order": "antiferromagnetic"}, "notes_on_the_results": {"notes": ["Every transition is moved up by 0.95 eV, which makes the least direct gap 1.41 eV, as in HSE06. The band gap in HSE06 is 1.25 eV, and without phonons nothing is absorbed between the two.", "The transition across r²SCAN's least direct gap is weak: its Kane energy 2|p|²/m is 0.06 eV, as a mean over polarisations (0.09 across c and 0.00 along c). The first transition at that point whose mean Kane energy is 1 eV or more lies 1.92 eV higher.", "Some polarisation reaches 1 per μm at 1.41 eV, and at 1.77 eV all of them do, a spread of 0.35 eV. By axis, it is first reached at 1.44 eV across c and 1.77 eV along c.", "Up to 8 eV, the mean ε₂, smoothed, has peaks of 12 at 2.2 eV, 13 at 3.3 eV, 8.0 at 4.4 eV and 3.8 at 6.1 eV.", "Light of 589 nm lies above the direct gap, so the index there is the real part of a complex one, which we haven't tested and which can change fast with the wavelength. The mean index doesn't rise from 656 nm to 486, where it is 3.68 and 2.59, so it has no Abbe number.", "The mean indices, the absorption, its onsets and the efficiency are from n and k averaged over the three principal polarisations, whose permittivities are the eigenvalues of the complex tensor. The electronic permittivity is the mean of those eigenvalues in the static limit, and so needn't be the mean index squared. At 589 nm the three polarisations have indices of 2.94, 3.67 and 5.69, and coefficients 4πk/λ of 16, 19 and 58 per μm. The calculated state has less symmetry than the space group, so the principal polarisations aren't those that the space group singles out, and this spectrum is that of one domain. A figure across c is from ε averaged over that plane. The onsets that are given for single polarisations are for linear ones, which needn't be these. Where the polarisations differ much, a real film or powder can be far from their mean, depending on its grains' size and orientation.", "Sunlight (AM1.5G) offers 37.6 mA/cm² above the band gap of 1.25 eV, of which a film 500 nm thick on a mirror, with no reflection at its front, absorbs 27.7. With only the radiative loss of a perfect absorber with that gap, a film's efficiency would be 24.1%. That is as uncertain as the absorption near the edge.", "The shift exceeds the gap that it corrects, so the strength of the absorption near the edge is uncertain. Where that absorption is strong, the index is uncertain too, even at long wavelengths. In a magnet one shift for all transitions is crude, and those within an ion's own shell, which colour many such crystals, are missing. If p, d or f levels of Pt form a band edge, spin–orbit coupling mixes them, which can brighten a weak or forbidden transition, though not one that parity forbids, and can shrink the spread between polarisations.", "The order of its spins splits polarisations that the given structure makes alike, so the spread of the onsets is unsure, and the birefringence may owe something to that order.", "HSE06 can hold up moments and open a false gap in a compound of a 4d or 5d metal that is really a metal, as many ruthenates and molybdates are.", "The remaining notes are on the crystal's structure and ground state.", "Without a U, the gap in r²SCAN of a compound with moments on an open d shell can be several times too narrow."]}, "run_times": {"this_property": ["HSE06 single point with band energies (10 atoms, 36 k-points, bands at 5 k-points, spin-polarised): 53 s on 16 vCPUs (AMD EPYC).", "r²SCAN single point with independent-particle optics, 2 runs (10 atoms, 200 k-points, spin-polarised): 32 s (1 k-point for the optics, 43 empty bands) and 14 min (68 empty bands) on 4 vCPUs (AMD EPYC).", "Together these used 72 vCPU-minutes."]}}